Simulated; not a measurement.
{"property": "migration barrier of a dopant or an impurity", "host": "HfZrO4", "host_structure": "ordered ferroelectric", "guest": "Zn", "defect": "interstitial Zn", "charge": 2, "unpaired_electrons": 0, "choice_of_charge": "A rough first look in r²SCAN tried the charges +2 and 0. This one was taken as the lowest of those over part of the gap. It needn't be the stable one at a given Fermi level.", "definition": "The highest point of the lowest path that was found on which the guest can travel without end in at least one direction, counted from the defect's lowest form (a form is a relaxed local minimum), at a fixed charge and spin. As for diffusion in equilibrium, the path needn't pass through that form, though a guest that starts there has to get out of it first. The guest may take a host atom's site while that atom stays beside it (within 3.3 Å for the lowest form, unless the path has a lower one, and about 4.7 Å on the way, or 0.3 Å more in the larger cell). It leaves out the energy to form the defect, and any trapping at others.", "method": "Plane-wave PAW DFT in our DFT code, on the host's r²SCAN lattice, with the supercell fixed and all atoms free. Forms were relaxed from many starts and joined by climbing-image elastic bands, in r²SCAN at 420 eV, in 96 sites with one mean-value k-point. The search then went on from its low forms and hops in 240 sites with the Γ point. In all it took 98 relaxations and 65 bands in r²SCAN. r²SCAN's barrier is from single points on the deciding structures, at 520 eV with one mean-value k-point. HSE06's adds to each of those the change from r²SCAN to HSE06 in the 96-site cell, where both relaxed the forms and the bands. HSE06 had no search of its own. The barrier has no spin polarisation. Single points at 420 eV, with the searches' k-points, then tested the lowest form and the highest saddle against r²SCAN's triplet and, if that lay under 2.5 eV above, against a start with opposite spins. Warnings about magnetism can come from those. A charged cell has a uniform background, and no correction, which would nearly cancel in a barrier. There is no zero-point, thermal, spin–orbit or added dispersion term.", "known_errors": "Against measured barriers of interstitials, r²SCAN missed 13 in covalent semiconductors, mostly silicon, by 0.11 eV on average (at worst 0.75 too low); 5 of H, Li and He in TiO₂, SnO₂ and In₂O₃ by 0.42 eV on average (at worst 1.15 too low); and 10 loosely measured ones, most in nitrides, by 0.43 eV on average (at worst 1.15 too low). HSE06 did about as well. None was of a halogen or in HfO₂, ZrO₂ or Al₂O₃, and a measured barrier can include trapping or be along a harder direction. The search can miss a lower form or path. A second one, with other random starts and twice the effort, moved 3 of 97 barriers by over 0.1 eV. VASP, on the same structures, came within 0.02 eV of 18 r²SCAN barriers of closed-shell defects in hosts with a gap, on average, and 0.11 at worst.", "migration_barrier_eV": {"r2SCAN": 1.59, "HSE06": 1.64}, "r2SCAN_barrier_is_for_travel": "along [1 0 0]", "directions": {"about": "These are r²SCAN's as relaxed, and those by extent count from form A. Directions and planes are in the conventional cell, and stand for their equivalents, which together may span more dimensions than one path does. All but the lowest had a lighter search, and so are upper bounds.", "r2SCAN_barriers_by_extent_of_travel_eV": {"along [1 0 0]": 1.59, "within the (0 1 0) plane": 2.1, "in all three dimensions": 3.04}}, "path": {"about": "Structures and energies here are r²SCAN's as relaxed, before the final single points, and energies count from form A. A letter stands for all of a form's copies by symmetry, and a hop may be taken either way. Up to five of the lowest forms are listed, with those on the path. Other atoms than those named may lie well off their sites.", "forms": {"A": {"r2SCAN_energy_eV": 0.0, "is": "Zn between the sites. Nearest to the guest are 5 O at 1.86 to 2.05 Å."}, "B": {"r2SCAN_energy_eV": 0.09, "is": "Zn between the sites. Nearest to the guest are 5 O at 1.85 to 2.05 Å."}, "C": {"r2SCAN_energy_eV": 2.11, "is": "Zn 1.0 Å from a site of Hf, with a displaced Hf atom 2.6 Å from it. Nearest to the guest are 4 O at 1.89 to 2.00 Å and 1 O at 2.30 Å."}}, "hops": [{"hop": 1, "between": ["B", "A"], "largest_moves": "Zn by 3.0 Å", "r2SCAN_energies_along_it_eV": [0.09, 0.31, 1.17, 1.59, 1.49, 1.07, 0.4, 0.0], "is_the_highest": true}, {"hop": 2, "between": ["B", "A"], "largest_moves": "Zn by 2.9 Å", "r2SCAN_energies_along_it_eV": [0.09, 0.34, 1.12, 1.48, 1.53, 1.1, 0.31, 0.0]}], "a_sequence_of_hops_that_repeats": [1, 2], "at_the_highest_saddle": "Nearest to the guest are 3 O at 1.80 to 1.83 Å and 1 O at 2.23 Å."}, "r2SCAN_as_relaxed_by_sites_in_the_supercell_eV": {"96": 1.57, "240": 1.59, "96, for the larger cell's form and saddle": 1.57}, "structures": {"about": "The cells are the host's r²SCAN ones. The atoms are those within 4.5 Å of the guest, in Å from it, as r²SCAN relaxed them. The saddle needn't lie beside the lowest form.", "space_group": "Pc (7)", "conventional_cell_ang": [[5.079, 0.0, 0.0], [0.0, 5.051, 0.0], [-0.016, 0.0, 5.266]], "supercell_ang": [[10.173, -10.103, -5.266], [-10.173, -10.103, 5.266], [-5.046, -10.103, -10.531]], "lowest_form": ["Zn 0.00 0.00 0.00", "O -0.96 0.82 -1.37", "O 1.06 -1.31 0.96", "O -1.43 -1.31 0.61", "O -0.81 1.31 1.34", "O 1.56 1.33 0.06", "Hf -0.18 -0.35 2.54", "O 1.09 -1.61 -1.68", "Hf -0.20 2.61 -0.43", "Zr 2.58 -0.30 -0.78", "Hf -0.16 -2.80 -0.40", "O -1.43 -1.65 -1.99", "Zr -2.83 -0.36 -0.77", "Hf -0.15 -0.33 -3.08", "O 1.67 0.67 -2.54", "O 1.62 0.68 2.82", "O -3.43 1.36 0.13", "Zr 2.34 2.36 1.92", "O 3.66 -1.36 0.64", "O 1.07 3.74 0.85", "O 1.10 3.40 -1.78", "O 1.64 -3.68 0.13", "O -0.90 -3.69 1.35", "O -1.47 -1.74 3.36", "Zr -2.74 2.34 1.92", "Zr 2.38 -2.71 1.93", "O -1.47 3.76 0.69", "O 1.08 -1.68 3.58", "O -1.44 3.40 -1.99", "O -0.94 0.70 4.07", "O -0.89 1.35 -3.93", "Zr -2.73 -2.70 1.90", "O -4.00 -1.32 0.84", "O -3.46 0.65 -2.52", "O -3.42 0.63 2.76", "O 4.10 1.30 1.29"], "highest_saddle": ["Zn 0.00 0.00 0.00", "O 0.52 -1.20 -1.23", "O -0.46 1.77 -0.08", "O 0.39 -0.49 1.72", "O -2.02 -0.92 0.23", "Hf -1.90 0.85 1.35", "Zr 1.21 0.63 -2.19", "Zr 1.09 -2.28 0.86", "O 2.15 1.59 -0.52", "Hf -1.56 -2.08 -1.56", "O 2.83 -1.08 0.25", "O -0.41 1.92 2.44", "O -2.21 -0.34 -2.38", "Zr 0.99 3.07 0.82", "O -2.91 1.67 -0.39", "O -0.29 -3.42 -0.27", "O -0.24 2.02 -2.89", "O 2.20 1.99 2.16", "Zr 0.97 0.64 3.48", "Hf -1.58 3.02 -1.49", "Hf 3.50 0.63 1.14", "O -2.34 -0.32 2.93", "O 0.29 -0.35 -3.74", "O 2.97 -0.36 -2.49", "O -0.27 -3.07 2.41", "O 2.85 -0.36 2.90", "O 0.24 3.99 -0.99", "O 2.29 -3.49 -0.43", "O -0.30 -3.04 -2.93", "Hf 3.53 -2.08 -1.49", "O -2.99 2.19 2.32", "O -2.81 -3.34 -0.44", "O 0.23 -1.05 4.30", "O 2.31 -3.09 2.22", "O 2.35 2.01 -3.21", "Hf -1.56 0.67 -4.14"]}, "warnings_in_any_run_including_those_set_aside": {"cutoff_below_recommended": "The cutoff of 420 eV is below the recommended 500 eV.", "neb_end_point": "The first end point is at least 2.027 eV higher than another geometry on the same side of the energy maximum, so the barrier from this end point is underestimated.", "lost_moment": "An atom or the cell lost its initial magnetic moment."}, "run_times": ["a first look at one charge, with several r²SCAN relaxations side by side, in our DFT code (97 atoms): 245 s on 16 vCPUs (AMD EPYC).", "a stretch of the search, which is many r²SCAN relaxations and elastic bands, in our DFT code, 4 runs (97 to 241 atoms): 533 to 6,476 s each on 16 vCPUs (AMD EPYC).", "r²SCAN single point, in our DFT code, 2 runs (97 atoms): 31 to 39 s each on 16 vCPUs (AMD EPYC).", "r²SCAN single point, at the higher cutoff and on the finer mesh, in our DFT code, 4 runs (241 atoms): 107 to 120 s each on 16 vCPUs (AMD EPYC).", "relaxations in r²SCAN and then in HSE06, in our DFT code, 2 runs (97 atoms): 126 to 131 s each on 16 vCPUs (AMD EPYC).", "elastic bands in r²SCAN and then in HSE06, with their ends' relaxations, in our DFT code, 2 runs (97 atoms): 671 to 756 s each on 16 vCPUs (AMD EPYC).", "HSE06 single point, in our DFT code (97 atoms): 87 s on 16 vCPUs (AMD EPYC).", "r²SCAN single points that test a closed shell against spin-polarised states, in our DFT code, 3 runs (97 to 241 atoms): 74 to 268 s each on 16 vCPUs (AMD EPYC)."]}